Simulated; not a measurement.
{"formula": "Rh8Sn", "space_group": "I4/mmm", "property": "electric field gradients and quadrupole couplings", "method": {"name": "r²SCAN", "program": "dft", "known_error": "In our tests on 74 crystals, none a known magnet or with a U, 83 quadrupole couplings lay typically 10% from the measured ones, but small ones can be far off, and in four salts with nearly degenerate d orbitals Fe's Mössbauer splittings were mostly 1.6 to 3 times too large."}, "notes": ["The gradients are for atoms at rest. Vzz is the tensor's principal value of largest size. A site's number counts its element's sites in the structure's order.", "Spin–orbit coupling is left out, which can move the gradients at and beside Sn. In our tests it moved some heavy elements' by next to nothing, and Bi's in Bi₂Se₃ by over half.", "The gradients are those of the magnetic state, whose order, uneven filling of the orbitals or slight distortion can give a site a gradient or an asymmetry that the structure's symmetry forbids. Where it makes a site's atoms differ, the largest is given."], "caution": "Some of these results are doubtful; see the notes after them.", "values": {"sites": {"Rh1": {"Vzz_1e21_V_per_m2": 1.33, "asymmetry": 0.22, "Vzz_axis": "along c"}, "Rh2": {"Vzz_1e21_V_per_m2": 2.13, "asymmetry": 0.67, "Vzz_axis": "at right angles to c (towards a neighbouring Rh)"}, "Sn": {"Vzz_1e21_V_per_m2": 1.94, "asymmetry": 0.0}}}, "structure": {"cell": {"a": 8.181, "c": 3.866}, "sites": [["Rh", "8h", 0.3283, 0.3283, 0], ["Rh", "8i", 0.3368, 0, 0], ["Sn", "2a", 0, 0, 0]], "relaxed_in": "r²SCAN", "starting_structure": "a calculated one from the Alexandria database"}, "ground_state": {"method": "r²SCAN", "program": "dft", "energy_above_hull_meV_per_atom": 56, "magnetic_order": "ferromagnetic", "kind_of_order_is_decided_in_this_method": false}, "notes_on_the_results": {"notes": ["By Löwdin's projections, Rh1's d orbitals hold 8.24 electrons, and dxy + dx²−y² − (dxz + dyz)/2 − dz² is +0.01, with z along the axis of Vzz; Rh2's d orbitals hold 8.20 electrons, and dxy + dx²−y² − (dxz + dyz)/2 − dz² is +0.07, with z along the axis of Vzz. These counts move charge from anions to cations, so they compare only between sites with like neighbours, and to about 0.03 electron. A positive imbalance makes Vzz more positive, but uneven p orbitals, which aren't counted, often outweigh it.", "At Sn, a coarser mesh of k-points may change the gradient by up to a quarter, or by 0.04 × 10²¹ V/m² where it is small.", "The remaining notes are on the crystal's structure and ground state.", "The magnetic order is undecided, since the lowest states are too close to rank with confidence. DFT often gives a metal weak moments that the real one lacks, so this one's may not be real."]}, "run_times": {"this_property": ["r²SCAN single point with electric field gradients, 2 runs (9 atoms, spin-polarised): 81 s (1,536 k-points) and 92 s (3,000 k-points) on 16 vCPUs (Intel Xeon).", "r²SCAN single point (9 atoms, 648 k-points, spin-polarised): 2.3 min on 4 vCPUs (Intel Xeon).", "Together these used 55 vCPU-minutes."]}}